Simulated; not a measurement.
{"formula": "Zn2VO3(PO4)", "space_group": "Cm", "property": "refractive index and optical absorption", "method": {"name": "r²SCAN by independent particles, moved to HSE06's gap, without excitons, local fields, phonons or spin–orbit coupling", "program": "dft", "known_error": "In our tests on 54 crystals with direct gaps over 1.2 eV, it missed the refractive index measured below the gap by 3% on average, while Abbe numbers were about a quarter too high, and absorption near the edge was often only half the measured."}, "notes": ["The onsets share the error of HSE06's gap. In our tests on 25 oxides of early transition metals to which it gave 2 to 4 eV, HSE06 missed the measured gap, mostly an edge of absorption, by 0.4 eV on average, and was usually too wide.", "Coordinates of k are in the reciprocal axes of the conventional cell.", "The remaining notes are on the crystal's structure and ground state.", "In our tests on thirteen oxides of pentavalent V, the gap in r²SCAN was from 13% narrower than the measured one to 30% wider, and more often wider."], "values": {"refractive_index_at_long_wavelengths": 1.97, "electronic_permittivity": 3.9, "refractive_index_at_589_nm": 2.03, "refractive_index_at_589_nm_by_polarisation": {"at 3° from a": 1.98, "along b": 2.05, "nearly perpendicular to the ab plane": 2.07}, "birefringence_at_long_wavelengths": 0.082, "birefringence_at_589_nm": 0.09, "abbe_number": 22, "onset_of_direct_absorption_at_1_per_μm_eV": 4.08, "onset_above_band_gap_eV": 0.16, "onset_of_direct_absorption_at_10_per_μm_eV": 4.28, "direct_absorption_at_589_nm_per_μm": 0, "efficiency_of_an_ideal_solar_cell_0.5_μm_thick_by_direct_absorption_percent": 0.0}, "structure": {"cell": {"a": 6.43, "b": 8.359, "c": 4.78, "beta": 104.33}, "sites": [["Zn", "4b", 0, 0.1913, 0], ["V", "2a", 0.2612, 0, 0.596], ["P", "2a", 0.7231, 0, 0.4063], ["O", "2a", 0.1135, 0, 0.2444], ["O", "2a", 0.5249, 0, 0.5378], ["O", "2a", 0.9164, 0, 0.6752], ["O", "4b", 0.221, 0.3487, 0.2261], ["O", "4b", 0.2645, 0.1706, 0.7902]], "relaxed_in": "r²SCAN", "starting_structure": "a calculated one from the Open Quantum Materials Database"}, "ground_state": {"method": "r²SCAN", "program": "dft", "energy_above_hull_meV_per_atom": 6, "magnetic_order": "none"}, "notes_on_the_results": {"notes": ["Every transition is moved up by 1.30 eV, which makes the least direct gap 4.06 eV, as in HSE06. The band gap in HSE06 is 3.92 eV, and without phonons nothing is absorbed between the two.", "The transition across r²SCAN's least direct gap, at the zone-boundary point k = (0, 0, 0.5), is weak: its Kane energy 2|p|²/m is 0.24 eV, as a mean over polarisations. No transition at that point up to 3.0 eV higher has a mean Kane energy of 1 eV.", "Some polarisation reaches 1 per μm at 4.06 eV, and at 4.21 eV all of them do, a spread of 0.15 eV. The first polarisation lies at 4° from c and the last along b, 90° apart.", "Up to 11 eV, the mean ε₂, smoothed, has peaks of 3.7 at 5.2 eV, 3.7 at 7.1 eV, 3.8 at 8.1 eV and 3.0 at 8.8 eV."]}, "run_times": {"this_property": ["HSE06 single point with band energies (11 atoms, 80 k-points, bands at 5 k-points): 29 s on 16 vCPUs (AMD EPYC).", "r²SCAN single point with independent-particle optics, 2 runs (11 atoms, 144 k-points): 26 s (1 k-point for the optics, 22 empty bands) and 6.5 min (35 empty bands) on 4 vCPUs (AMD EPYC).", "Together these used 35 vCPU-minutes."]}}